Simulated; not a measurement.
{"formula": "Mg4NiRh5", "space_group": "P4/mmm", "property": "plasma frequency and Fermi velocity", "method": {"name": "r²SCAN", "program": "The DFT code and BoltzTraP2 26.3.1", "known_error": "In our tests on 28 metals, its plasma frequencies missed the measured ones by 13% in the median and were mostly too high, most of all in the magnets Fe and FeSn, at 1.7 and 2.6 times the measured."}, "notes": ["BoltzTraP2 interpolated the bands from 366 irreducible k-points. The sums over the Fermi surface are at 300 K, without spin–orbit coupling. The plasma frequency is Drude's, unscreened. All electrons are taken to have one mean free path λ, which isn't calculated. Correlations that make electrons heavier are left out.", "These are the figures of the magnetic order that is given, and can change much with that order.", "The remaining notes are on the crystal's structure and ground state.", "r²SCAN can give a metal moments that are too large, or that the real one lacks, and can choose the wrong order."], "caution": "The crystal's structure or ground state is in some doubt; see the notes after the results.", "structure": {"cell": {"a": 3.062, "c": 15.259}, "sites": [["Mg", "2g", 0, 0, 0.1945], ["Mg", "2g", 0, 0, 0.398], ["Ni", "1a", 0, 0, 0], ["Rh", "1d", 0.5, 0.5, 0.5], ["Rh", "2h", 0.5, 0.5, 0.0891], ["Rh", "2h", 0.5, 0.5, 0.2954]], "relaxed_in": "r²SCAN", "starting_structure": "a calculated one from the Alexandria database"}, "values": {"plasma_frequency_eV": 5.64, "rms_fermi_velocity_1e5_m_per_s": 5.74, "resistivity_times_mean_free_path_1e-16_ohm_m2": 9.73, "lowest_plasma_frequency_eV": 4.26, "highest_plasma_frequency_eV": 6.22, "resistivity_times_mean_free_path_along_best_axis_1e-16_ohm_m2": 8.0, "resistivity_times_mean_free_path_along_worst_axis_1e-16_ohm_m2": 17.1, "spin_polarisation_of_current_percent": 18}, "ground_state": {"method": "r²SCAN", "program": "dft", "energy_above_hull_meV_per_atom": 32, "magnetic_order": "ferromagnetic", "kind_of_order_is_decided_in_this_method": false}, "notes_on_the_results": {"notes": ["The plasma frequency is 6.22 eV in the ab plane and 4.26 along c, with a root mean square of 5.64.", "The resistivity times λ is 8.00 × 10⁻¹⁶ Ω m² in the ab plane and 17.1 along c, with a harmonic mean of 9.73.", "The mean plasma frequency is 4.32 eV for the majority spin and 3.62 eV for the minority spin, which add in squares. In these sums the two spins have 0.19 and 0.34 states per eV and atom, with root-mean-square velocities of 7.40 and 4.58 × 10⁵ m/s. With one relaxation time, the current's spin polarisation is 18%, in favour of the majority spin.", "The remaining notes are on the crystal's structure and ground state.", "The magnetic order is undecided, since the lowest states are too close to rank with confidence."]}, "run_times": {"this_property": ["r²SCAN single point with band energies, 5 runs (10 atoms, 676 k-points, spin-polarised): from 17 s (bands at 63 k-points) to 31 s (bands at 320 k-points) on 16 vCPUs (AMD EPYC), summing to 2.0 min.", "BoltzTraP2, band interpolation and Boltzmann transport, 3 runs (10 atoms, 23 bands): from 18 s (144 irreducible k-points) to 26 s (366 irreducible k-points) on 4 vCPUs (AMD EPYC), summing to 63 s.", "Together these used 37 vCPU-minutes."]}}